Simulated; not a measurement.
{"formula": "IrGe2", "space_group": "Pnnm", "property": "Mössbauer parameters", "of": {"nucleus": "193Ir"}, "method": {"name": "r²SCAN", "program": "dft", "known_error": "These runs use's own PAW data, which differ from the ground state's."}, "notes": ["Spin–orbit coupling is left out, which can move the gradients at and beside Ir. In our tests it moved some heavy elements' by next to nothing, and Bi's in Bi₂Se₃ by over half."], "structure": {"cell": {"a": 5.866, "b": 6.041, "c": 2.902}, "sites": [["Ir", "2a", 0, 0, 0], ["Ge", "4g", 0.1779, 0.3785, 0]], "relaxed_in": "r²SCAN", "starting_structure": "a calculated one from the Alexandria database"}, "values": {"sites": {"Ir": {"isomer_shift_mm_per_s": -0.17, "quadrupole_splitting_mm_per_s": -2.36, "Vzz_1e21_V_per_m2": -14.1, "asymmetry": 0.72, "Vzz_axis": "along a"}}}, "ground_state": {"method": "r²SCAN", "program": "dft", "energy_above_hull_meV_per_atom": 37, "magnetic_order": "none"}, "notes_on_the_results": {"notes": ["The parameters are for atoms at rest. Velocities are for the γ ray of 73 keV. The splitting has the sign of eQVzz, for the ground level's tabulated quadrupole moment Q of +751 mb (Stone, IAEA, INDC(NDS)-0833, 2021).", "By Löwdin's projections in the DFT code, Ir's d orbitals hold 8.07 electrons, and dxy + dx²−y² − (dxz + dyz)/2 − dz² is +0.05, with z along the axis of Vzz. These counts move charge from anions to cations, so they compare only between sites with like neighbours, and to about 0.03 electron. A positive imbalance makes Vzz more positive, but uneven p orbitals, which aren't counted, often outweigh it.", "The isomer shift is against Ir metal, from the density at the nucleus by a straight line that is fitted to the measured shifts of 7 sites. So few sites make the known error itself unsure, and five of them are complex ions, which we calculated in salts of our own choice."]}, "run_times": {"this_property": ["r²SCAN single point with electric field gradients (6 atoms, 3,780 k-points): 34 s on 4 vCPUs (Intel Xeon).", "r²SCAN single point with electric field gradients on a coarser k-mesh as a check (6 atoms, 1,792 k-points): 48 s on 4 vCPUs (Intel Xeon).", "r²SCAN single point (6 atoms, 882 k-points): 25 s on 4 vCPUs (AMD EPYC).", "Together these used 7.1 vCPU-minutes."]}}